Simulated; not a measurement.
{"formula": "NiRhCuIn", "space_group": "F-43m", "property": "plasma frequency and Fermi velocity", "method": {"name": "r²SCAN", "program": "The DFT code and BoltzTraP2 26.3.1", "known_error": "In our tests on 28 metals, its plasma frequencies missed the measured ones by 13% in the median and were mostly too high, most of all in the magnets Fe and FeSn, at 1.7 and 2.6 times the measured."}, "notes": ["BoltzTraP2 interpolated the bands from 120 irreducible k-points. The sums over the Fermi surface are at 300 K, without spin–orbit coupling. The plasma frequency is Drude's, unscreened. All electrons are taken to have one mean free path λ, which isn't calculated. Correlations that make electrons heavier are left out."], "structure": {"cell": {"a": 6.053}, "sites": [["Ni", "4a", 0, 0, 0], ["Rh", "4b", 0.5, 0.5, 0.5], ["Cu", "4c", 0.25, 0.25, 0.25], ["In", "4d", 0.75, 0.75, 0.75]], "relaxed_in": "r²SCAN", "starting_structure": "a calculated one from the Alexandria database"}, "values": {"plasma_frequency_eV": 4.9, "rms_fermi_velocity_1e5_m_per_s": 7.54, "resistivity_times_mean_free_path_1e-16_ohm_m2": 15.6}, "ground_state": {"method": "r²SCAN", "program": "dft", "energy_above_hull_meV_per_atom": 110, "magnetic_order": "none"}, "notes_on_the_results": {"notes": ["On their own k-mesh, these sums have 0.22 states per eV and atom at the Fermi level."]}, "run_times": {"this_property": ["r²SCAN single point with band energies, 3 runs (4 atoms, 9×9×9 k-mesh): from 7 s (bands at 56 k-points) to 16 s (bands at 320 k-points) on 4 vCPUs, summing to 31 s.", "BoltzTraP2, band interpolation and Boltzmann transport, 2 runs (4 atoms, 4 bands): 14 s (56 irreducible k-points) and 16 s (120 irreducible k-points) on 4 vCPUs (AMD EPYC).", "Together these used 4.1 vCPU-minutes."]}}